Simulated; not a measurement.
{"formula": "LaBiF6", "space_group": "Amm2", "property": "refractive index and optical absorption", "method": {"name": "r²SCAN by independent particles, moved to HSE06's gap, without excitons, local fields, phonons or spin–orbit coupling", "program": "dft", "known_error": "In our tests on 54 crystals with direct gaps over 1.2 eV, it missed the refractive index measured below the gap by 3% on average, while Abbe numbers were about a quarter too high, and absorption near the edge was often only half the measured."}, "notes": ["If p, d or f levels of Bi form a band edge, spin–orbit coupling mixes them, which can shrink the spread between polarisations. r²SCAN misplaces the f levels of La, so the transitions from or to them are unreliable.", "The onsets share the error of HSE06's gap. In our tests on 56 compounds of Tl, Pb or Bi, HSE06 without spin–orbit coupling missed the measured gap by 0.5 eV on average, and was usually too wide.", "Coordinates of k are in the reciprocal axes of the conventional cell.", "The remaining notes are on the crystal's structure and ground state.", "Without spin–orbit coupling, the gap in r²SCAN of a compound of Pb, Bi or Po can be far wider than the real one, as it is in PbTe and Bi₂Te₃.", "With spin–orbit coupling a gap in r²SCAN is usually too narrow, so it needn't be nearer the real one than the gap without."], "caution": "Some of these results are doubtful; see the notes after them.", "values": {"refractive_index_at_long_wavelengths": 1.73, "electronic_permittivity": 2.99, "refractive_index_at_589_nm": 1.75, "refractive_index_at_589_nm_by_polarisation": {"along a": 1.75, "along b": 1.77, "along c": 1.73}, "birefringence_at_long_wavelengths": 0.039, "birefringence_at_589_nm": 0.04, "abbe_number": 52, "onset_of_direct_absorption_at_1_per_μm_eV": 6.7, "onset_above_band_gap_eV": 0.13, "onset_of_direct_absorption_at_10_per_μm_eV": 7.23, "direct_absorption_at_589_nm_per_μm": 0, "efficiency_of_an_ideal_solar_cell_0.5_μm_thick_by_direct_absorption_percent": 0.0}, "structure": {"cell": {"a": 7.31, "b": 3.891, "c": 7.818}, "sites": [["La", "2a", 0, 0, 0], ["Bi", "2b", 0.5, 0, 0.4684], ["F", "2a", 0, 0, 0.6919], ["F", "2b", 0.5, 0, 0.752], ["F", "4c", 0.1796, 0, 0.3885], ["F", "4c", 0.3282, 0, 0.0594]], "relaxed_in": "r²SCAN", "starting_structure": "a calculated one, made by putting other elements into a structure from the Materials Project or the Crystallography Open Database and relaxing it with the learned potential PET-OMat"}, "ground_state": {"method": "r²SCAN", "program": "dft", "energy_above_hull_meV_per_atom": 22, "magnetic_order": "none"}, "notes_on_the_results": {"notes": ["Every transition is moved up by 0.96 eV, which makes the least direct gap 6.69 eV, as in HSE06. The band gap in HSE06 is 6.57 eV, and without phonons nothing is absorbed between the two.", "The transition across r²SCAN's least direct gap, at the zone-boundary point k = (0.5, 0, 1), is allowed: its Kane energy 2|p|²/m is 1.93 eV, as a mean over polarisations (0.00 along a, 0.00 along b and 5.8 along c).", "Some polarisation reaches 1 per μm at 6.69 eV, and at 7.28 eV all of them do, a spread of 0.59 eV. By axis, it is first reached at 7.20 eV along a, 7.28 eV along b and 6.69 eV along c.", "Up to 14 eV, the mean ε₂, smoothed, has 5 peaks, of which the lowest in energy and the most prominent are 4.3 at 7.6 eV, 4.7 at 8.7 eV, 3.0 at 11.1 eV and 2.9 at 12.8 eV.", "Spin–orbit coupling, which is left out, narrows the least direct gap by 1.10 eV, and may move the onsets by as much."]}, "run_times": {"this_property": ["HSE06 single point with band energies (8 atoms, 75 k-points, bands at 7 k-points): 16 s on 16 vCPUs (AMD EPYC).", "r²SCAN single point with independent-particle optics, 2 runs (8 atoms, 180 k-points): 18 s (1 k-point for the optics, 30 empty bands) and 2.8 min (39 empty bands) on 4 vCPUs (AMD EPYC).", "Together these used 16 vCPU-minutes."]}}